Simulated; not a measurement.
{"formula": "Ba5Pt5Zn2", "space_group": "C2/m", "property": "optical response and colour of a metal", "method": {"name": "r²SCAN", "program": "dft", "known_error": "In our tests on 21 metals, its reflectance near 633 nm missed the measured one by 4 percentage points in the median, but by 19 to 28 in copper, TiN and AuAl₂, and in an earlier test by 38 in VN."}, "notes": ["The spectrum is that of independent particles, without local fields or spin–orbit coupling. The free electrons' damping isn't calculated, but taken as 0.1 eV. The transitions between bands are smeared by 0.1 eV, and their lifetimes, which would smooth peaks and dips, are left out.", "A reflectance is a flat surface's at normal incidence, and the colour is that of its mirror reflection in daylight. They and ε are means over polarisations. The film is free-standing and has that mean ε, and the sunlight is AM1.5G. The sphere is far smaller than the wavelength, and a value for a range is a mean over photon energy. The dip is the lowest clear local minimum from 390 to 750 nm, and its place is only rough.", "The lowest plasmon is taken as the first energy at which ε₁ rises through zero with an ε₂ under 2, or under 5 if that zero is sharp. The strongest peak of energy loss can lie far higher. Over 8 eV ε₁ often grazes zero, so the plasmon can be many eV wide, and another zero could have counted. Its energy hasn't been tested against measurement."], "structure": {"cell": {"a": 15.814, "b": 4.289, "c": 12.367, "beta": 127.49}, "sites": [["Ba", "2a", 0, 0, 0], ["Ba", "4i", 0.3222, 0, 0.4165], ["Ba", "4i", 0.3667, 0, 0.1711], ["Pt", "2c", 0, 0, 0.5], ["Pt", "4i", 0.0613, 0, 0.3309], ["Pt", "4i", 0.308, 0, 0.8598], ["Zn", "4i", 0.3877, 0, 0.7305]], "relaxed_in": "r²SCAN", "starting_structure": "a calculated one from the Alexandria database"}, "values": {"unscreened_plasma_energy_of_free_electrons_eV": 2.13, "least_unscreened_plasma_energy_over_polarisations_eV": 1.63, "polarisation_of_plasmon_and_onset": "in the direction in which the crystal conducts best", "lowest_plasmon_eV": 22.19, "interband_onset_eV": null, "reflectance_percent": {"450 nm": 42, "550 nm": 43, "633 nm": 43, "650 nm": 43}, "permittivity_at_633_nm": {"ε1": 2.5, "ε2": 12}, "dip_in_reflectance": {"wavelength_nm": 480, "reflectance_percent": 41}, "interband_ε2": {"0.5 eV": 34, "0.75 eV": 30, "1 eV": 24, "1.25 eV": 17, "1.5 eV": 15, "2 eV": 11, "3 eV": 12, "5 eV": 5.0}, "colour_CIELAB": {"L*": 71, "a*": 0, "b*": 1, "C*": 1}, "sunlight_absorbed_by_an_opaque_piece_percent": 54, "daylight_through_a_10_nm_film_percent": 37, "width_of_hyperbolic_range_eV": 0.0, "absorption_of_a_small_sphere_in_water_um2_per_um3": {"400 to 700 nm": 16, "700 to 1350 nm": 6.9}, "mean_interband_ε2_from_800_to_2500_nm": 23}, "ground_state": {"method": "r²SCAN", "program": "dft", "energy_above_hull_meV_per_atom": 67, "magnetic_order": "none"}, "notes_on_the_results": {"notes": ["The free electrons' plasma energy is 2.13 eV (2.5 at 11° from c, 2.1 along b and 1.6 at 27° from a). The plasmon is given for light polarised in the direction in which the crystal conducts best. That polarisation's ε₁ first rises through zero at 0.37 eV, but with an ε₂ of 51 that is too damped to count as a plasmon. The lowest zero that is sharp, or has little loss, is the plasmon at 22.19 eV.", "For light polarised in the direction in which the crystal conducts best, the ε₂ of the transitions between bands is already over 1 at 0.3 eV, the lowest energy that is looked at, so no onset is given. A clear window, in which it stays under 1 just above the plasmon, is looked for only where the plasmon lies under 5 eV.", "At 633 nm, by axis, ε is −6.1 + 17i at 19° from c, 4.8 + 9.6i along b and 8.9 + 8.1i at 57° from a. Depending on the polarisation, the reflectance runs from 33 to 59%, a contrast of 25 points by the unrounded values.", "The absorption of a small sphere of it in water has no strong, clear peak between 0.5 and 5 eV, but rises to 107 μm² per μm³ by 5 eV. The sphere's plasmon needs ε₁ near −3.5 and a small ε₂.", "From 1.66 eV to 4.34 eV, ε₁ is negative for one polarisation and positive for another, and that is the widest of several such stretches. But to count as hyperbolic it has to be larger in size than ε₂ in both, and no such range is 0.05 eV wide. Within that stretch it comes nearest at 1.96 eV, where ε is −6.1 + 17i at 19° from c and 9.0 + 8.1i at 57° from a."]}, "run_times": {"this_property": ["r²SCAN single point with independent-particle optics (12 atoms, 180 k-points, 90-point k-mesh for the optics, 224 bands, k·p interpolation between the k-points): 2.0 min on 16 vCPUs (Intel Xeon)."]}}